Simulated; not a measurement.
{"formula": "ScIr2Al", "space_group": "Fm-3m", "property": "orbital make-up of the electronic states", "method": {"name": "r²SCAN, with Löwdin's projections of the states", "program": "our DFT code", "known_error": "In our tests on 61 crystals, our DFT code and VASP agreed within 0.05 eV on a centre and 1 point on a share nine times in ten, but another choice of orbitals often changes a share by 10 to 60% of itself, and typically moves a centre by 0.1 eV, or by 0.3 for an early metal's d and 0.7 for a metal's p."}, "notes": ["Our DFT code projects the states on free atoms' orbitals, made orthogonal by Löwdin's method, and our own script averages over energy, so counts and shares are approximate.", "A shell's centre is the mean energy of the middle 80% of its filled states, over all its element's atoms, and its marks are the means around their 10% and 90% points. Its count includes its share of the bonds, so a formally empty shell has one too.", "Energies are from the Fermi level, and states are counted down to −12 eV, or −17 for Sc 3d and Al 3p. A shell may have gaps between its marks, so its centre is a mean and needn't be a level. Weight in a distant band can pull a mark far out, and the centre too.", "Densities of states are of both spins, and are converged to about 5%, except beside narrow peaks and in dips. Those at the Fermi level are averaged over about 0.1 eV, so beside a steep edge they take in its tail.", "The rest of the states lies in shells that aren't named, such as most elements' outer s, or in no orbital, as between the atoms. Most metals' empty p shells aren't projected on, so their neighbours' counts and shares take in part of that weight.", "The d shell of Sc is wide enough to take in part of the neighbours' states, so its weight in the filled states and at the Fermi level can be too high.", "These states are calculated without spin–orbit coupling, which would split Ir 5d."], "values": {"filled_shells": {"Sc 3d": {"electrons_per_atom": 1.9, "centre_eV": -3.5, "lower_mark_eV": -6.3, "upper_mark_eV": -1.1}, "Ir 5d": {"electrons_per_atom": 8.1, "centre_eV": -3.5, "lower_mark_eV": -5.5, "upper_mark_eV": -1.9}, "Al 3p": {"electrons_per_atom": 2.3, "centre_eV": -4.41, "lower_mark_eV": -6.8, "upper_mark_eV": -1.4}}, "states_at_the_fermi_level_per_eV_per_atom": 0.055, "mean_states_per_eV_per_atom_in_ranges_from_the_fermi_level": {"−1.5 to 0 eV": 0.24, "−0.3 to 0 eV": 0.028, "0 to 0.3 eV": 0.1, "0 to 1.5 eV": 0.48}, "shares_at_the_fermi_level_percent": {"Ir 5d": 69, "Sc 3d": 17, "Al 3p": 7, "the rest": 6}, "states_at_the_fermi_level_per_eV_per_atom_of_its_element": {"Sc 3d": 0.038, "Ir 5d": 0.076, "Al 3p": 0.016}}, "structure": {"cell": {"a": 6.2}, "sites": [["Sc", "4a", 0, 0, 0], ["Ir", "8c", 0.25, 0.25, 0.25], ["Al", "4b", 0.5, 0.5, 0.5]], "relaxed_in": "r²SCAN", "starting_structure": "a calculated one from the Open Quantum Materials Database"}, "ground_state": {"method": "r²SCAN", "program": "our DFT code", "energy_above_hull_meV_per_atom": 0, "magnetic_order": "none"}, "notes_on_the_results": {"notes": ["Within 1.5 eV of the Fermi level the density of states, per eV and atom and averaged over about 0.1 eV, is highest (0.95) at +0.55 eV. It stays above half of that from +0.38 to +1.03 eV. Within 1.5 eV of the Fermi level it is lowest (0.027) at −0.15 eV."]}, "run_times": {"this_property": ["Our DFT code, r²SCAN single point with density of states (4 atoms, 10×10×10 k-mesh, 18×18×18 k-mesh for the density of states): 9 s on 4 vCPUs (AMD EPYC)."]}}